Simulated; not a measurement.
{"formula": "Fe3Ir", "space_group": "R-3m", "property": "optical response and colour of a metal", "method": {"name": "r²SCAN", "program": "dft", "known_error": "In our tests on 21 metals, its reflectance near 633 nm missed the measured one by 4 percentage points in the median, but by 19 to 28 in copper, TiN and AuAl₂, and in an earlier test by 38 in VN."}, "notes": ["The spectrum is that of independent particles, without local fields or spin–orbit coupling. The free electrons' damping isn't calculated, but taken as 0.1 eV. The transitions between bands are smeared by 0.1 eV, and their lifetimes, which would smooth peaks and dips, are left out.", "A reflectance is a flat surface's at normal incidence, and the colour is that of its mirror reflection in daylight. They and ε are means over polarisations. The film is free-standing and has that mean ε, and the sunlight is AM1.5G. The sphere is far smaller than the wavelength, and a value for a range is a mean over photon energy. The dip is the lowest clear local minimum from 390 to 750 nm, and its place is only rough.", "These are the figures of the magnetic order that is given, and can change much with that order. The plasma energy and colour can be far off if the moments are false.", "The lowest plasmon is taken as the first energy at which ε₁ rises through zero with an ε₂ under 2, or under 5 if that zero is sharp. The strongest peak of energy loss can lie far higher. Over 8 eV ε₁ often grazes zero, so the plasmon can be many eV wide, and another zero could have counted. Its energy hasn't been tested against measurement.", "The remaining notes are on the crystal's structure and ground state.", "r²SCAN puts the magnetic metals Cr, Fe and Co too low in energy beside many of their compounds, so one that has been made can seem unstable, most of all where that element is among its competing phases.", "The magnetic orders were compared without spin–orbit coupling, which is strong on Ir, and can change which is lowest.", "r²SCAN can give a metal moments that are too large, or that the real one lacks, and can choose the wrong order."], "structure": {"cell": {"a": 8.215, "c": 2.633}, "sites": [["Fe", "9d", 0.5, 0, 0.5], ["Ir", "3b", 0, 0, 0.5]], "relaxed_in": "r²SCAN", "starting_structure": "a calculated one from the Alexandria database"}, "values": {"unscreened_plasma_energy_of_free_electrons_eV": 5.62, "least_unscreened_plasma_energy_over_polarisations_eV": 5.29, "polarisation_of_plasmon_and_onset": "along c", "lowest_plasmon_eV": 14.29, "interband_onset_eV": null, "reflectance_percent": {"450 nm": 52, "550 nm": 56, "633 nm": 60, "650 nm": 61}, "permittivity_at_633_nm": {"ε1": -5.8, "ε2": 21}, "dip_in_reflectance": {"wavelength_nm": 460, "reflectance_percent": 52}, "interband_ε2": {"0.5 eV": 64, "0.75 eV": 55, "1 eV": 42, "1.25 eV": 34, "1.5 eV": 27, "2 eV": 20, "3 eV": 17, "5 eV": 7.0}, "plasmonic_quality_−ε1/ε2_at_633_nm": 0.27, "colour_CIELAB": {"L*": 80, "a*": 2, "b*": 4, "C*": 5}, "sunlight_absorbed_by_an_opaque_piece_percent": 36, "daylight_through_a_10_nm_film_percent": 23, "width_of_hyperbolic_range_eV": 0.0, "absorption_of_a_small_sphere_in_water_um2_per_um3": {"400 to 700 nm": 14, "700 to 1350 nm": 4.4}, "mean_interband_ε2_from_800_to_2500_nm": 44}, "ground_state": {"method": "r²SCAN", "program": "dft", "energy_above_hull_meV_per_atom": 57, "magnetic_order": "ferromagnetic"}, "notes_on_the_results": {"notes": ["The free electrons' plasma energy is 5.62 eV (5.3 across c and 6.2 along c). The plasmon is given for light polarised along c, where the crystal conducts best. That polarisation's ε₁ first rises through zero at 2.47 eV, but with an ε₂ of 15 that is too damped to count as a plasmon. The lowest zero that is sharp, or has little loss, is the plasmon at 14.29 eV.", "For light polarised along c, the ε₂ of the transitions between bands is already over 1 at 0.3 eV, the lowest energy that is looked at, so no onset is given. A clear window, in which it stays under 1 just above the plasmon, is looked for only where the plasmon lies under 5 eV.", "The absorption of a small sphere of it in water has no strong, clear peak between 0.5 and 5 eV, but rises to 76 μm² per μm³ by 5 eV. The sphere's plasmon needs ε₁ near −3.5 and a small ε₂.", "From 2.48 eV to 3.08 eV, ε₁ is negative for one polarisation and positive for another, and that is the widest of several such stretches. But to count as hyperbolic it has to be larger in size than ε₂ in both, and no such range is 0.05 eV wide. Within that stretch it comes nearest at 2.88 eV, where ε is −2.5 + 17i across c and 3.6 + 17i along c.", "The remaining notes are on the crystal's structure and ground state.", "The crystal lies 57 meV per atom above another structure of this formula, one built by analogy with a form of Fe₃Co, in space group P4/mmm."]}, "run_times": {"this_property": ["r²SCAN single point with independent-particle optics (4 atoms, 4,394 k-points, 76 bands, k·p interpolation between the k-points, spin-polarised): 73 s on 16 vCPUs (AMD EPYC)."]}}